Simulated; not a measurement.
{"material": "amorphous SiO₂/largely crystalline HfO₂ with an oxide layer of 75% Ti and 25% Li", "family": "dipole layers between amorphous silica and largely crystalline hafnia", "design": {"dopant": "Li", "codopant": "Ti", "share": 75}, "added_cations_1e14_per_cm2": {"Li": 1.81, "Ti": 5.44}, "method": "Learned potentials made this structure. NEP89 quenched the two films, and PET-MAD relaxed them, and then, with every mass set to 25 u, melted the middle of the stack at 5000 K, held it at 3200 K for 4.5 ps, cooled it to 1400 K in 9 ps and then to 100 K, and relaxed it. r²SCAN at 500 eV (PAW, Γ point, dipole correction) then relaxed it for up to 12 steps, towards 0.12 eV/Å. Atoms tagged 0 stayed where the potentials put them, and those tagged 2 moved as one body. The undoped stacks' and crystalline oxides' values were calculated beforehand in the DFT code, with the same PAW files. A threshold shift is the vacuum step of a blank, which is the same stack with a layer of HfO₂, less this stack's.", "check_against_measurements": "This method missed its check: for six elements, differences between mean shifts were 0.32 V off, where 0.25 was allowed and predicting no change gives 0.44. That supports a large change's direction, and not its size. The other quantities are unchecked. No measured shift was compared for Li. Measured with Ti alone, in other stacks: about +0.25 V for 1 nm of its oxide (Maeng et al., Applied Physics Letters 96, 082905, 2010).", "limits": "There is no silicon channel, gate metal or fixed charge, and the layer was put at the interface by hand. The potentials have no explicit long-range electrostatics. PET-MAD's energies favour large dipoles more than r²SCAN's do, so it probably exaggerates differences between layers. The slab's free faces can set its gap. The melt's height is fixed by an assumed volume for each oxide, which the added thickness mostly repeats.", "note": "This is one small glass. Its step scatters from glass to glass by 0.6 to 1.2 V, depending on the layer, so only the mean of many is a prediction. A state's shares are as the DFT code divides it among the atoms, and another division would give other shares.", "zero_of_the_shifts": "The blank only adds HfO₂ to HfO₂, which should shift nothing, yet its vacuum step lies 0.26 ± 0.05 V from that of the stack with no layer, for an unknown cause. So the zero of these shifts is unsure by about that much, and those from the blank were mostly more negative than the measured ones.", "threshold_shift_of_all_cells_V": {"mean": -0.454, "standard_error": 0.077, "cells": 128, "mean_from_the_stack_with_no_layer": -0.189}, "r2SCAN": {"vacuum_step_hafnia_less_silica_eV": -1.713, "slab_gap_eV": 2.835, "highest_filled_state_shares": {"O": 0.95, "Si": 0.05, "Hf": 0.0, "Ti": 0.0, "Li": 0.0}, "lowest_empty_state_shares": {"O": 0.23, "Si": 0.01, "Hf": 0.07, "Ti": 0.68, "Li": 0.0}, "threshold_shift_V": 0.979, "largest_force_left_eV_per_angstrom": 0.066, "dopants": {"Li": {"effective_coordination_number": 3.78, "oxygen_bond_angstrom": 2.067, "share_of_its_oxygens_on_Si": 0.44, "share_of_its_oxygens_on_Hf": 0.67}, "Ti": {"effective_coordination_number": 4.12, "oxygen_bond_angstrom": 1.854, "share_of_its_oxygens_on_Si": 0.29, "share_of_its_oxygens_on_Hf": 0.67}}, "Si_O_Si_bridges": 43, "oxygens_on_one_Si": 11, "O_O_bonds": 0}, "structure_from_the_learned_potentials": {"cell_angstrom": [10.5, 10.5, 29.0], "elements": "O O Si O O O O O O O Si O O O Si Si O O Si Si O O Si Si O O Si O Si Si O Si Si Si Si Si O Si Si O Si O Si O O O O O Si O O O O O O Si O O O O O O O Si O O Si O O O O O O Hf Hf Hf O O O Hf O O O O O Hf O O O Hf Hf Hf O O O Hf O O O O O Hf O O O O O O O Hf O O O O Hf O Hf O O Hf Hf O O O Hf O O O O O Hf O Hf Hf Hf Hf O Hf O O O Hf O Hf O O O Ti O Ti O O O O Ti O O O Li O Ti Ti Li O Ti", "tags": "101000101101001011110110100000111000111111111010111100001000001000010111221122212111221111121222212112122121221211111212211122222221111211122221111111111111111111111", "positions_angstrom": [[8.35, 8.579, 10.253], [10.096, 2.97, 6.294], [1.16, 9.741, 11.515], [10.276, 7.886, 8.417], [8.275, 9.634, 7.774], [0.673, 5.413, 7.536], [8.195, 4.588, 10.676], [6.567, 9.819, 5.629], [1.057, 6.317, 9.974], [0.851, 0.714, 12.17], [7.968, 6.648, 6.643], [8.691, 0.674, 12.013], [10.433, 0.871, 7.838], [6.603, 4.826, 8.635], [7.826, 9.787, 15.88], [10.237, 1.318, 6.284], [4.737, 3.543, 13.459], [9.822, 2.326, 13.676], [7.306, 0.976, 11.188], [2.118, 5.569, 10.936], [8.426, 7.992, 5.787], [3.844, 2.348, 11.348], [5.172, 3.06, 11.972], [3.906, 7.888, 8.193], [3.295, 6.614, 11.322], [9.047, 0.356, 5.66], [1.273, 0.52, 8.67], [5.052, 3.951, 6.813], [8.095, 9.594, 6.161], [8.754, 8.41, 8.726], [5.639, 4.344, 11.083], [3.847, 8.163, 11.216], [3.15, 2.727, 9.934], [2.573, 0.771, 6.13], [4.541, 2.48, 7.264], [5.128, 10.182, 6.294], [2.662, 9.173, 11.741], [9.999, 1.602, 12.256], [6.873, 8.402, 11.204], [6.591, 10.088, 10.874], [6.721, 5.243, 10.235], [6.423, 9.591, 15.142], [4.276, 4.62, 14.584], [2.659, 4.27, 10.119], [1.214, 5.212, 12.247], [2.347, 10.496, 7.565], [6.35, 1.957, 12.09], [4.578, 6.407, 8.044], [8.86, 3.212, 10.044], [9.994, 2.816, 11.15], [6.629, 6.792, 10.6], [7.806, 1.975, 9.944], [7.896, 7.128, 8.212], [5.435, 1.147, 6.976], [3.135, 2.264, 6.468], [9.962, 4.317, 7.256], [2.388, 9.274, 17.546], [4.354, 2.448, 8.871], [2.32, 7.533, 7.954], [6.473, 6.124, 6.286], [8.878, 5.3, 6.533], [1.109, 0.936, 5.449], [4.068, 8.52, 9.646], [0.96, 6.769, 8.43], [9.624, 3.639, 8.703], [4.681, 8.892, 7.179], [5.628, 5.337, 7.436], [1.894, 1.827, 9.441], [3.78, 10.468, 5.37], [0.135, 8.738, 12.333], [3.886, 7.42, 16.061], [0.952, 9.966, 9.887], [5.869, 5.648, 21.619], [7.124, 2.146, 23.201], [1.14, 9.265, 15.911], [8.961, 0.427, 18.176], [8.592, 5.65, 21.806], [5.869, 2.147, 21.619], [5.832, 0.397, 23.576], [3.632, 7.252, 17.962], [5.83, 7.403, 23.575], [0.598, 4.406, 15.067], [2.088, 7.456, 19.37], [7.721, 8.185, 12.636], [0.577, 3.899, 23.567], [9.708, 7.398, 22.094], [4.858, 9.074, 17.822], [10.169, 7.409, 20.027], [0.787, 0.696, 15.662], [3.565, 0.443, 18.333], [9.782, 5.748, 16.075], [7.126, 9.145, 23.201], [7.522, 9.6, 17.574], [3.344, 2.149, 21.815], [5.872, 9.143, 21.617], [9.706, 3.898, 22.093], [0.578, 0.398, 23.568], [7.417, 4.687, 18.489], [8.594, 9.147, 21.807], [4.676, 4.212, 19.945], [2.714, 9.43, 14.754], [4.456, 7.401, 22.105], [0.816, 7.145, 15.455], [8.273, 7.396, 23.624], [3.018, 3.898, 23.627], [4.732, 7.437, 19.873], [5.83, 3.901, 23.576], [10.228, 2.042, 17.864], [8.271, 3.898, 23.619], [1.868, 9.147, 23.2], [7.781, 1.985, 18.799], [0.576, 7.398, 23.568], [4.295, 0.66, 16.328], [8.542, 0.81, 16.063], [10.1, 2.223, 15.583], [2.422, 2.203, 18.147], [0.936, 2.075, 19.548], [0.62, 5.642, 21.611], [9.064, 3.806, 16.507], [1.87, 5.646, 23.199], [7.125, 5.648, 23.2], [4.805, 2.388, 18.184], [4.881, 0.244, 19.867], [10.327, 9.421, 17.739], [9.707, 0.399, 22.095], [3.341, 9.151, 21.815], [3.017, 0.399, 23.63], [3.342, 5.65, 21.813], [0.616, 2.146, 21.613], [8.273, 0.397, 23.622], [4.458, 0.399, 22.106], [1.952, 3.87, 19.916], [4.469, 9.218, 15.611], [0.822, 9.039, 19.457], [6.064, 8.98, 19.43], [4.458, 3.901, 22.104], [3.047, 5.548, 14.149], [6.218, 5.822, 19.592], [10.304, 5.652, 17.93], [0.618, 9.144, 21.613], [8.59, 2.147, 21.806], [1.87, 2.148, 23.199], [3.016, 7.398, 23.628], [0.934, 5.772, 19.51], [9.92, 0.358, 19.96], [7.891, 6.305, 16.136], [9.701, 6.31, 13.686], [4.995, 2.401, 16.397], [9.877, 3.764, 19.888], [6.542, 5.197, 16.472], [7.289, 7.472, 19.609], [5.552, 5.519, 14.996], [6.5, 3.315, 16.165], [5.32, 5.954, 17.765], [3.364, 3.824, 18.694], [5.267, 8.348, 11.927], [2.667, 5.4, 18.074], [3.811, 3.682, 15.877], [9.729, 5.051, 12.053], [9.063, 8.957, 15.123], [1.267, 5.743, 14.066], [9.281, 8.075, 13.403], [6.019, 2.135, 19.698], [2.004, 0.279, 19.7], [8.771, 3.482, 18.394]]}, "structure_after_r2SCAN": {"cell_angstrom": [10.5, 10.5, 29.0], "elements": "O O Si O O O O O O O Si O O O Si Si O O Si Si O O Si Si O O Si O Si Si O Si Si Si Si Si O Si Si O Si O Si O O O O O Si O O O O O O Si O O O O O O O Si O O Si O O O O O O Hf Hf Hf O O O Hf O O O O O Hf O O O Hf Hf Hf O O O Hf O O O O O Hf O O O O O O O Hf O O O O Hf O Hf O O Hf Hf O O O Hf O O O O O Hf O Hf Hf Hf Hf O Hf O O O Hf O Hf O O O Ti O Ti O O O O Ti O O O Li O Ti Ti Li O Ti", "tags": "101000101101001011110110100000111000111111111010111100001000001000010111221122212111221111121222212112122121221211111212211122222221111211122221111111111111111111111", "positions_angstrom": [[8.41, 8.544, 10.266], [10.096, 2.97, 6.294], [1.248, 9.72, 11.449], [10.276, 7.886, 8.417], [8.275, 9.634, 7.774], [0.673, 5.413, 7.536], [8.196, 4.523, 10.69], [6.567, 9.819, 5.629], [1.092, 6.316, 9.974], [0.926, 0.678, 12.124], [7.968, 6.648, 6.643], [8.767, 0.758, 12.123], [10.433, 0.871, 7.838], [6.603, 4.826, 8.635], [8.402, 9.982, 15.714], [10.237, 1.318, 6.284], [4.978, 3.467, 13.531], [10.146, 2.528, 13.555], [7.399, 0.95, 11.229], [2.222, 5.577, 10.853], [8.426, 7.992, 5.787], [3.837, 2.413, 11.384], [5.228, 3.038, 11.967], [3.906, 7.888, 8.193], [3.379, 6.634, 11.257], [9.047, 0.356, 5.66], [1.273, 0.52, 8.67], [5.052, 3.951, 6.813], [8.095, 9.594, 6.161], [8.754, 8.41, 8.726], [5.649, 4.336, 11.093], [3.951, 8.176, 11.199], [3.166, 2.73, 9.931], [2.573, 0.771, 6.13], [4.541, 2.48, 7.264], [5.128, 10.182, 6.294], [2.758, 9.19, 11.677], [10.126, 1.636, 12.22], [6.979, 8.348, 11.255], [6.714, 10.041, 10.977], [6.751, 5.216, 10.242], [6.996, 9.859, 14.981], [4.766, 4.763, 14.499], [2.726, 4.292, 10.008], [1.458, 5.152, 12.225], [2.347, 10.496, 7.565], [6.373, 1.912, 12.054], [4.578, 6.407, 8.044], [8.887, 3.187, 10.036], [10.085, 2.809, 11.078], [6.682, 6.761, 10.632], [7.888, 1.904, 9.955], [7.896, 7.128, 8.212], [5.435, 1.147, 6.976], [3.135, 2.264, 6.468], [9.962, 4.317, 7.256], [3.091, 9.416, 17.204], [4.354, 2.448, 8.871], [2.32, 7.533, 7.954], [6.473, 6.124, 6.286], [8.878, 5.3, 6.533], [1.109, 0.936, 5.449], [4.171, 8.525, 9.632], [0.96, 6.769, 8.43], [9.624, 3.639, 8.703], [4.681, 8.892, 7.179], [5.628, 5.337, 7.436], [1.907, 1.812, 9.469], [3.78, 10.468, 5.37], [0.269, 8.664, 12.228], [4.576, 7.534, 15.806], [0.972, 9.932, 9.846], [6.698, 5.785, 21.349], [7.953, 2.283, 22.93], [1.746, 9.385, 15.644], [9.707, 0.578, 17.935], [9.421, 5.788, 21.536], [6.699, 2.284, 21.348], [6.661, 0.535, 23.305], [4.351, 7.406, 17.723], [6.659, 7.54, 23.305], [1.196, 4.457, 14.977], [2.832, 7.633, 19.113], [7.868, 8.086, 12.663], [1.406, 4.036, 23.297], [10.537, 7.536, 21.823], [5.545, 9.23, 17.556], [10.937, 7.554, 19.759], [1.363, 0.804, 15.349], [4.325, 0.567, 18.064], [10.274, 5.851, 15.92], [7.955, 9.282, 22.93], [8.169, 9.794, 17.415], [4.173, 2.286, 21.544], [6.702, 9.281, 21.347], [10.536, 4.036, 21.822], [1.407, 0.535, 23.298], [8.083, 4.731, 18.309], [9.423, 9.285, 21.536], [5.43, 4.306, 19.643], [3.278, 9.498, 14.451], [5.285, 7.538, 21.835], [1.339, 7.235, 15.217], [9.103, 7.534, 23.353], [3.848, 4.036, 23.357], [5.488, 7.576, 19.599], [6.66, 4.038, 23.305], [10.973, 2.2, 17.598], [9.1, 4.036, 23.349], [2.698, 9.285, 22.93], [8.566, 2.113, 18.628], [1.406, 7.536, 23.298], [4.822, 0.8, 15.999], [9.195, 0.945, 15.879], [10.78, 2.414, 15.384], [3.196, 2.358, 17.865], [1.727, 2.24, 19.27], [1.449, 5.78, 21.341], [9.603, 3.92, 16.301], [2.699, 5.784, 22.929], [7.955, 5.786, 22.93], [5.602, 2.414, 17.854], [5.66, 0.377, 19.606], [11.02, 9.541, 17.489], [10.536, 0.537, 21.824], [4.171, 9.288, 21.544], [3.847, 0.536, 23.36], [4.172, 5.787, 21.543], [1.446, 2.284, 21.342], [9.102, 0.534, 23.352], [5.287, 0.537, 21.836], [2.746, 4.018, 19.609], [5.031, 9.35, 15.31], [1.563, 9.19, 19.194], [6.82, 9.138, 19.13], [5.288, 4.038, 21.833], [3.548, 5.664, 14.004], [6.944, 5.97, 19.318], [10.941, 5.719, 17.731], [1.448, 9.281, 21.342], [9.419, 2.285, 21.536], [2.7, 2.285, 22.929], [3.845, 7.536, 23.358], [1.688, 5.903, 19.232], [10.715, 0.501, 19.694], [8.39, 6.423, 16.034], [10.006, 6.257, 13.715], [5.604, 2.5, 16.07], [10.684, 3.9, 19.653], [7.081, 5.24, 16.174], [8.025, 7.597, 19.27], [6.136, 5.602, 14.663], [7.118, 3.372, 15.775], [5.949, 5.99, 17.515], [4.139, 3.997, 18.333], [5.349, 8.328, 11.974], [3.321, 5.594, 17.832], [4.479, 3.997, 15.957], [10.0, 4.717, 12.299], [9.529, 9.013, 14.977], [1.77, 5.822, 13.951], [9.489, 7.992, 13.35], [6.778, 2.294, 19.411], [2.781, 0.421, 19.405], [9.502, 3.63, 18.202]]}, "run_times": ["melt and quench of 2 cells with the learned potential PET-MAD, 64 runs (165 atoms): 2,270 to 5,485 s each on 4 vCPUs (AMD EPYC, Intel Xeon).", "r²SCAN relaxation, 128 runs (165 atoms): 124 to 843 s each on 16 vCPUs (AMD EPYC, Intel Xeon).", "HSE06 single point, 4 runs (165 atoms): 485 to 1,230 s each on 16 vCPUs (AMD EPYC, Intel Xeon)."]}